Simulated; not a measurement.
{"formula": "Sc2V4O9", "space_group": "P2/c", "property": "effective masses", "method": {"name": "r²SCAN+U without spin–orbit coupling or phonons, as the bare bands' conductivity masses, averaged over each edge's carriers at 300 K", "program": "The DFT code and BoltzTraP2 26.3.1"}, "notes": ["A carrier's mass is the harmonic mean over directions.", "The distance to the next band is the least at one k-point, among the states within 0.1 eV of the edge.", "The moments are held in their order, which a real crystal may have lost at 300 K. Another order, even of nearly the same energy, can halve or double a heavy mass.", "Values are capped at 50 mₑ. A heavier mass is only rough, and the interpolation's noise can make it far too light.", "These masses can depend strongly on the U, and with the same U two codes differed by a quarter in one of our tests. Real carriers in such a crystal may hop as small polarons, which are left out.", "The remaining notes are on the crystal's structure and ground state.", "In our tests on oxides, the gap in r²SCAN with a U missed measured ones by 0.5 eV on average, and was about as often too wide as too narrow.", "r²SCAN+U can choose the wrong magnetic order, or give one to a crystal that really has none.", "With a U, an order of the d orbitals can distort a crystal far more than it really does."], "caution": "Some of these results are doubtful; see the notes after them.", "values": {"electron_mass_mₑ": 30, "electron_masses_by_direction_mₑ": {"at 15° from c": 18, "at 15° from the normal to the bc plane": 24, "along b": "over 50"}, "electron_density_of_states_mass_mₑ": 10, "effective_density_of_conduction_states_at_300_K_per_cm3": 8.2e+20, "distance_to_the_next_conduction_band_of_its_spin_eV": 0.0, "hole_mass_mₑ": 18, "hole_masses_by_direction_mₑ": {"at 2° from [10−1]": 10, "at 21° from the normal to the bc plane": 16, "along b": "over 50"}, "hole_density_of_states_mass_mₑ": 9.7, "effective_density_of_valence_states_at_300_K_per_cm3": 7.5e+20, "distance_to_the_next_valence_band_of_its_spin_eV": 0.0}, "structure": {"cell": {"a": 8.897, "b": 5.155, "c": 16.529, "beta": 122.29}, "sites": [["Sc", "4g", 0.1063, 0.2486, 0.3553], ["Sc", "4g", 0.3924, 0.2433, 0.6449], ["V", "4g", 0.0667, 0.2545, 0.9857], ["V", "4g", 0.2337, 0.2461, 0.8147], ["V", "4g", 0.2696, 0.2568, 0.1856], ["V", "4g", 0.4326, 0.2577, 0.0156], ["O", "2e", 0, 0.9419, 0.25], ["O", "2f", 0.5, 0.435, 0.25], ["O", "4g", 0.022, 0.1009, 0.0824], ["O", "4g", 0.154, 0.407, 0.2496], ["O", "4g", 0.1589, 0.4402, 0.5832], ["O", "4g", 0.1862, 0.3856, 0.9193], ["O", "4g", 0.3137, 0.1106, 0.0835], ["O", "4g", 0.3431, 0.0496, 0.4197], ["O", "4g", 0.3452, 0.0936, 0.7521], ["O", "4g", 0.4835, 0.4138, 0.9164]], "relaxed_in": "r²SCAN+U (U = 1 eV on V)", "starting_structure": "a calculated one from the Alexandria database"}, "ground_state": {"method": "r²SCAN+U", "program": "dft", "energy_above_hull_meV_per_atom": 36, "magnetic_order": "antiferromagnetic"}, "notes_on_the_results": {"notes": ["Electrons: 18.3 mₑ at 15° from c, 24.3 at 15° from the normal to the bc plane and 270 along b, with a harmonic mean of 30.2. Their density-of-states mass, with all bands and valleys, is 10.2 mₑ. At the edge's own wavevector, the next band of its spin lies 0.07 eV higher. Among the states within 0.1 eV of the edge, that vertical distance falls to zero.", "Holes: 10.1 mₑ at 2° from [10−1], 16.1 at 21° from the normal to the bc plane and 320 along b, with a harmonic mean of 18.2. Their density-of-states mass, with all bands and valleys, is 9.66 mₑ. At the edge's own wavevector, the next band of its spin lies 0.07 eV lower. Among the states within 0.1 eV of the edge, that vertical distance falls to zero.", "The gap of these bands, 1.04 eV, is well under HSE06's, 2.37, but HSE06 can overstate the gaps of such compounds, so either may be the nearer.", "The magnetic cell is twice as large as the crystal's primitive cell. That folds the bands, so the next band can be the same one, brought from another wavevector.", "The remaining notes are on the crystal's structure and ground state.", "The crystal's relaxation began in space group P-3c1 with 30 atoms in the primitive cell, and didn't keep that symmetry.", "Against the structure on which the magnetic orders were first compared, the lowest one's relaxation shifts atoms by up to 0.07 Å."], "on_the_method": {"known_error": "We have no test on magnets or on bands as narrow as its electrons' and holes', whose masses depend strongly on the functional and the U, and whose real carriers often hop as small polarons."}}, "run_times": {"this_property": ["r²SCAN+U single point with band energies, 8 runs (120 atoms, 36 k-points, spin-polarised): from 2.8 min (bands at 20 k-points) to 9.7 min (bands at 104 k-points) on 16 vCPUs (AMD EPYC), summing to 64 min.", "BoltzTraP2, band interpolation and Boltzmann transport (120 atoms, 60 bands, 95 irreducible k-points): 5 s on 4 vCPUs (AMD EPYC).", "Together these used 17 vCPU-hours."]}}